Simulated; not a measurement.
{"formula": "FeSi2", "space_group": "Cmce", "property": "relaxed structure and formation energy", "method": {"name": "r²SCAN", "program": "dft", "known_error": "On alloys and other crystals with few anions or none in our tests, it missed measured formation enthalpies by 0.05 eV per atom and volumes by 1.5% on average."}, "notes": ["A learned potential took the relaxation's first steps, and DFT finished it. No distortion of lower symmetry was looked for, except any that an order of spins or orbitals brings, so the crystal may be unstable against one.", "The hull is built from a list of measured and predicted phases of these elements, in the same method. Most of those were relaxed by a learned potential and then loosely by DFT, which in a few left the potential's cell as it was.", "In our tests the cohesive energies of 22 transition metals missed by 0.4 eV per atom on average, and a compound carries its elements' errors in proportion.", "A label such as Fe1 counts that element's sites, in the structure's order.", "The formation energy is relative to ferromagnetic bcc Fe and diamond Si.", "r²SCAN puts the magnetic metals Cr, Fe and Co too low in energy beside many of their compounds, so one that has been made can seem unstable, most of all where that element is among its competing phases. In our tests, the formation energies of CoSb, Co₂P, Zr₂Co, HfCo₂, FeGe, FeSi and Cr₃Si lay about 0.1 to 0.2 eV per atom above measured ones, but those of Pt's alloys with Cr or Fe (CrPt₃, FePt, FePt₃ and Fe₃Pt) lay about as far below.", "In an intermetallic compound, boride, carbide or silicide of a transition metal, the gap in r²SCAN can be too wide as well as too narrow."], "structure": {"cell": {"a": 9.814, "b": 7.704, "c": 7.755}, "sites": [["Fe", "8d", 0.2168, 0, 0], ["Fe", "8f", 0, 0.1932, 0.1878], ["Si", "16g", 0.1267, 0.0444, 0.727], ["Si", "16g", 0.1282, 0.2265, 0.4506]], "relaxed_in": "r²SCAN", "before_relaxation": {"source": "a measured one from the Crystallography Open Database", "space_group": "Cmce", "cell": {"a": 9.863, "b": 7.791, "c": 7.833}, "sites": [["Fe", "8d", 0.2146, 0, 0], ["Fe", "8f", 0, 0.1914, 0.1851], ["Si", "16g", 0.1273, 0.045, 0.7261], ["Si", "16g", 0.1282, 0.2254, 0.4488]]}}, "values": {"formation_energy_eV_per_atom": -0.284, "energy_above_hull_meV_per_atom": 0, "cohesive_energy_eV_per_atom": 4.95, "band_gap_eV": 0.95, "gap_is_direct": false, "least_direct_gap_eV": 1.02, "density_g_per_cm3": 5.08, "volume_Å3_per_atom": 12.22, "magnetic_order": "none", "dimensions_of_bonding": 3, "is_polar": false, "nearest_neighbours_Å": {"Fe–Si": 2.31}, "neighbours": {"Fe1": "8 Si at 2.31 to 2.36 Å and 2 Fe at 2.98 Å", "Fe2": "8 Si (4 at 2.31, 2 at 2.39 and 2 at 2.41 Å) and 2 Fe at 2.98 Å", "Si1": "4 Fe at 2.31 to 2.39 Å and 5 Si at 2.45 to 2.56 Å", "Si2": "4 Fe (2 at 2.31, 1 at 2.35 and 1 at 2.41 Å) and 5 Si at 2.47 to 2.56 Å"}, "lowest_mixture_of_other_formulas": [{"formula": "FeSi", "space_group": "P2_13", "share_of_atoms": 0.667, "formation_energy_eV_per_atom": -0.276, "structure_is_from": "the Materials Project"}, {"formula": "Si", "share_of_atoms": 0.333}], "energy_above_that_mixture_meV_per_atom": -100}, "measured": ["Measured at an unlisted temperature: a = 9.863 Å, b = 7.791 Å and c = 7.833 Å (Dusausoy et al., Acta Crystallographica B 27, 1209, 1971; COD 2106045). The relaxed volume is 2.6% smaller. In the measured cell, the relaxed fractional coordinates put every atom within 0.03 Å of its measured place.", "The measured band gap is about 0.814 eV, an indirect gap, less the exciton binding energy, at 4 K, by optical absorption, on a single crystal, taken here to be of the form with space group Cmce (Udono et al., arXiv:cond-mat/0405482, 2004).", "The measured least direct gap is 0.87 eV, at an unstated temperature, by optical transmittance and reflectance, on a polycrystalline film (Bost and Mahan, Journal of Applied Physics, 1985).", "Measurements find no magnetic order, on a bulk sample (quoted by Yang et al., Nanoscale Research Letters, 2020).", "The measured linear thermal expansion is 7.7 × 10⁻⁶/K, from a linear fit to data above 293 K, at 273 K, by dilatometry, on a polycrystal (Andreyeva and Gel'd, Izvestiya Vysshikh Uchebnykh Zavedeniy. Chernaya Metallurgiya, 1965).", "A measured gap includes the effects of vibrations and of spin–orbit coupling, which usually narrow it, and an optical one is lower again by the exciton's binding. Where the gap is indirect, a value that isn't said to be direct or indirect may be the lowest direct gap.", "Measured: band gap 0.87 eV (β, orthorhombic, 298 K, direct).", "Measured: band gap 0.85 eV (β, direct).", "Measured: band gap 0.85 eV (β, direct, approximate).", "Measured: density 4.94 g/cm³ (β, X-ray).", "Measured: density 4.93 g/cm³ (β, orthorhombic, X-ray).", "Measured: formation enthalpy -81.9 kJ/mol.", "Measured: formation enthalpy -81.17 kJ/mol (beta-lebanite).", "Measured: formation enthalpy -81.6 kJ/mol (298 K).", "Measured: smallest direct gap 0.87 eV (β, single crystal, 300 K, p-type, from fit to temperature dependence, optical absorption).", "Measured: smallest direct gap 0.85 eV (β).", "Measured: smallest direct gap 0.89 eV (β, 85 K, optical measurements).", "Measured: volume 12.54 Å³/atom (diffraction)."], "notes_on_the_results": {"notes": ["Another structure of this formula, one from the Materials Project in space group P4/mmm, lies 71 meV per atom above the crystal.", "The relaxed crystal is itself among the listed phases, one from the Materials Project, and the Materials Project or the COD lists a sample in its space group.", "No moments survive from a start with parallel spins.", "The band gap is indirect, from the zone-boundary point k = (1, 0, 0) to a point near k = (0.19, 0, 0.33). The least direct gap lies at the zone-boundary point k = (1, 0, 0). Here k is in the reciprocal axes of the conventional cell."]}, "run_times": {"relaxation_and_ground_state": ["r²SCAN single point, 2 runs (24 atoms): 51 s (128 k-points) and 99 s (36 k-points, spin-polarised) on 4 vCPUs (AMD EPYC).", "r²SCAN relaxation (24 atoms, 36 k-points, 5 steps): 22 s on 16 vCPUs (AMD EPYC).", "r²SCAN single point with band energies, 2 runs (24 atoms, 72 k-points): 14 s (bands at 20 k-points) and 28 s (bands at 102 k-points) on 16 vCPUs (AMD EPYC).", "Together these used 27 vCPU-minutes."]}}